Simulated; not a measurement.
{"formula": "GaAlN2", "space_group": "I-42d", "property": "pair of antisites", "of": {"defect": "Al and Ga on each other's sites", "charge": 0}, "method": {"name": "r²SCAN supercell, relaxed in a fixed cell", "program": "dft", "known_error": "It wasn't checked against measurement; in our tests larger cells changed it by up to 0.52 eV, and may change it by more where the two atoms aren't neighbours or leave their sites."}, "notes": ["Two nearby atoms of unlike elements, from among Al and Ga, were exchanged in a supercell of 96 atoms that repeats every 10.4 Å, and all atoms were relaxed in the fixed cell.", "Only the neutral defect was calculated, though in a crystal with a gap a charged one may cost less.", "The remaining notes are on the crystal's structure and ground state.", "The gap in r²SCAN is typically 20 to 30% too narrow, by our tests."], "caution": "The crystal's structure or ground state is in some doubt; see the notes after the results.", "values": {"energy_to_exchange_two_nearby_atoms_eV": 0.03}, "structure": {"cell": {"a": 4.432, "c": 8.871}, "sites": [["Ga", "4a", 0, 0, 0], ["Al", "4b", 0, 0, 0.5], ["N", "8d", 0.2626, 0.25, 0.125]], "relaxed_in": "r²SCAN", "starting_structure": "a calculated one from the Alexandria database"}, "ground_state": {"method": "r²SCAN", "program": "dft", "energy_above_hull_meV_per_atom": 14, "magnetic_order": "none"}, "notes_on_the_results": {"notes": ["The pair is Al–Ga (3.13 Å), whose exchange takes 0.03 eV.", "The mean distance to the atoms that were nearest to each site goes from 1.89 to 1.94 Å with Ga on Al's site (4 N) and from 1.95 to 1.90 Å with Al on Ga's site (4 N).", "The crystal's gap in r²SCAN is 3.43 eV, and the swap leaves no level deep in it, and no free electrons or holes.", "A learned potential (PET-OMat) gave DFT its first guess, and found no other low minimum by pushing the atoms around this pair, leaving aside any in which it goes back.", "The remaining notes are on the crystal's structure and ground state.", "Another structure of this formula, one from the Materials Project in space group P3m1, lies 6 meV per atom below the crystal."]}, "run_times": {"this_property": ["The learned potential PET-OMat, relaxations of a supercell with an antisite pair (96 atoms, 1 defect position): 41 s on 16 vCPUs (AMD EPYC).", "r²SCAN relaxation in a fixed cell, 2 runs (96 atoms, 8 k-points, 4 steps): 34 s each on 16 vCPUs (AMD EPYC).", "r²SCAN single point, 3 runs (96 atoms): from 34 s to 44 s (both of those: 8 k-points, spin-polarised) on 16 vCPUs (AMD EPYC), summing to 1.9 min.", "r²SCAN single point, 2 runs (8 atoms): 7 s (96 k-points) and 10 s (216 k-points) on 4 vCPUs (AMD EPYC).", "Together these used 61 vCPU-minutes.", "Its runs, timed or not, include those on the perfect crystal."]}}